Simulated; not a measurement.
{"formula": "FeCo2Rh9", "space_group": "P4/mmm", "property": "electric field gradients and quadrupole couplings", "method": {"name": "r²SCAN", "program": "dft", "known_error": "In our tests on 74 crystals, none a known magnet or with a U, 83 quadrupole couplings lay typically 10% from the measured ones, but small ones can be far off, and in four salts with nearly degenerate d orbitals Fe's Mössbauer splittings were mostly 1.6 to 3 times too large."}, "notes": ["The gradients are for atoms at rest. Vzz is the tensor's principal value of largest size. A coupling is the size of eQVzz/h, for the isotope's tabulated quadrupole moment Q (Stone, IAEA, INDC(NDS)-0833, 2021). A site's number counts its element's sites in the structure's order.", "The gradients are those of the magnetic state, whose order, uneven filling of the orbitals or slight distortion can give a site a gradient or an asymmetry that the structure's symmetry forbids. Where it makes a site's atoms differ, the largest is given. An NQR line leaves out the hyperfine field of that order, which would split it.", "The remaining notes are on the crystal's structure and ground state.", "r²SCAN puts the magnetic metals Cr, Fe and Co too low in energy beside many of their compounds, so one that has been made can seem unstable, most of all where that element is among its competing phases.", "r²SCAN can give a metal moments that are too large, or that the real one lacks, and can choose the wrong order."], "caution": "Some of these results are doubtful; see the notes after them.", "values": {"sites": {"Fe": {"Vzz_1e21_V_per_m2": -0.75, "asymmetry": 0.0}, "Co": {"Vzz_1e21_V_per_m2": 0.36, "asymmetry": 0.0, "Vzz_axis": "along c", "isotope": "59Co", "quadrupole_coupling_size_MHz": 3.63, "highest_NQR_line_MHz": 0.778}, "Rh1": {"Vzz_1e21_V_per_m2": null}, "Rh2": {"Vzz_1e21_V_per_m2": 0.9, "asymmetry": 0.34}, "Rh3": {"Vzz_1e21_V_per_m2": 1.09, "asymmetry": 0.0}, "Rh4": {"Vzz_1e21_V_per_m2": 0.85, "asymmetry": 0.12}}}, "structure": {"cell": {"a": 3.765, "c": 11.309}, "sites": [["Fe", "1a", 0, 0, 0], ["Co", "2g", 0, 0, 0.3336], ["Rh", "1c", 0.5, 0.5, 0], ["Rh", "2e", 0, 0.5, 0.5], ["Rh", "2h", 0.5, 0.5, 0.3338], ["Rh", "4i", 0, 0.5, 0.1688]], "relaxed_in": "r²SCAN", "starting_structure": "a calculated one from the Alexandria database"}, "ground_state": {"method": "r²SCAN", "program": "dft", "energy_above_hull_meV_per_atom": 32, "magnetic_order": "ferromagnetic"}, "notes_on_the_results": {"notes": ["In 10²¹ V/m², Vzz comes out as −0.05 (asymmetry 0.00) at Rh1. That isn't given as a value, since it changes much with the k-points.", "At Co, a coarser mesh of k-points changes the gradient by 8%.", "By Löwdin's projections, Co's d orbitals hold 7.53 electrons, and dxy + dx²−y² − (dxz + dyz)/2 − dz² is +0.01, with z along the axis of Vzz. These counts move charge from anions to cations, so they compare only between sites with like neighbours, and to about 0.03 electron. A positive imbalance makes Vzz more positive, but uneven p orbitals, which aren't counted, often outweigh it.", "At Fe, Rh2, Rh3 and Rh4, a coarser mesh of k-points may change the gradient by up to a quarter, or by 0.04 × 10²¹ V/m² where it is small."]}, "run_times": {"this_property": ["r²SCAN single point with electric field gradients, 2 runs (12 atoms, spin-polarised): 2.9 min (588 k-points) and 21 min (1,152 k-points) on 16 vCPUs (AMD EPYC).", "r²SCAN single point (12 atoms, 588 k-points, spin-polarised): 3.3 min on 16 vCPUs (AMD EPYC).", "Together these used 7.2 vCPU-hours."]}}